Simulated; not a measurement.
{"formula": "Ni6SnTeSe", "space_group": "I4mm", "property": "band gap", "method": {"name": "HSE06, without phonons or spin–orbit coupling", "program": "dft", "known_error": "In our tests HSE06 left no gap in two magnets that are measured to have one of about 1 eV or more."}, "notes": ["The calculation keeps the crystal's symmetry, so it could miss a gap that needs orbitals or charges to order, or atoms to pair."], "caution": "Some of these results are doubtful; see the notes after them.", "values": {"band_gap_eV": 0.0, "sizes_of_the_largest_moments_within_atomic_spheres_μB": {"Ni": 0.83}}, "structure": {"cell": {"a": 3.734, "c": 18.562}, "sites": [["Ni", "2a", 0, 0, 0], ["Ni", "2a", 0, 0, 0.2975], ["Ni", "4b", 0, 0.5, 0.0977], ["Ni", "4b", 0, 0.5, 0.4012], ["Sn", "2a", 0, 0, 0.4985], ["Te", "2a", 0, 0, 0.808], ["Se", "2a", 0, 0, 0.172]], "relaxed_in": "r²SCAN", "starting_structure": "a calculated one, made by putting other elements into a structure from the Materials Project or the Crystallography Open Database and relaxing it with the learned potential PET-OMat"}, "ground_state": {"method": "r²SCAN", "program": "dft", "energy_above_hull_meV_per_atom": 28, "band_gap_eV": 0.0, "band_gap_with_spin_orbit_eV": 0.0, "magnetic_order": "ferromagnetic", "kind_of_order_is_decided_in_this_method": false}, "notes_on_the_results": {"notes": ["Neither spin has a gap at the Fermi level in HSE06.", "The moments change markedly in HSE06: one on Ni is 0.83 μB, against 0.02 μB in r²SCAN.", "HSE06's run for the gap ends with other moments than the ground state's: the net moment per formula unit goes from 0.26 to 1.20 μB, the moment on one Ni goes from 0.02 to 0.83 μB and some moments are opposed to the others.", "The remaining notes are on the crystal's structure and ground state.", "The magnetic order is undecided, since the lowest states are too close to rank with confidence. DFT often gives a metal weak moments that the real one lacks, so this one's may not be real."]}, "run_times": {"this_property": ["HSE06 single point with band energies (9 atoms, 147 k-points, bands at 11 k-points, spin-polarised): 3.5 min on 16 vCPUs (AMD EPYC).", "PBEsol+U single point (9 atoms, 25 k-points, spin-polarised): 12 s on 4 vCPUs (AMD EPYC).", "HSE06 single point (9 atoms, 147 k-points, spin-polarised): 1.8 min on 16 vCPUs (AMD EPYC).", "Together these used 85 vCPU-minutes."]}}